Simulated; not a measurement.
{"material": "AuPb₂ with Co on 1 of 8 Au sites", "family": "alloyed compounds of solder joints and wire bonds", "design": {"compound": "AuPb2", "pad_additive": "Co", "pad_percent": 10, "solder_additive": "none", "solder_percent": 10}, "formula": "Au7CoPb16", "started_from": "a measured structure of the plain compound (Wyckoff, Crystal Structures, volume 1, 1963; Crystallography Open Database 9009123)", "space_group_of_that_start": "I4/mcm", "method": "r²SCAN, at 0 K, with the cell and atoms relaxed and without spin–orbit coupling", "check_against_measurements": {"summary": "For plain compounds the change of volume passed its check against diffraction, where differences between two missed by 1.6 percentage points (root mean square, 106 crystals), or 2.1 for those of Fe and Co (19). So did an additive's effect on it in alloys without Fe or Co, missing by 0.8 in 10 series. The heat was compared with calorimetry on 52 crystals, and on 11 additions, whose effects it missed by 3.7 kJ for each mole of atoms, against a bar of 2.5, and the energy above rivals is unchecked.", "properties": {"change of volume": {"bar": "missed, with an error in an additive's effect of 1.01 percentage points in alloys with Fe or Co, the only ones that missed, against a bar of 1 and 1.7 for predicting no change", "least_change_taken_as_resolved": "2.2 percentage points"}, "heat of reaction": {"bar": "missed, with an error in a change of 11 kJ for each mole of atoms, against a bar of 8 and 27 for predicting no change", "least_change_taken_as_resolved": "11.1 kJ/mol of atoms"}}}, "warnings": "The compound is in the lowest of the ordered structures that were tried, which isn't always the one that is known, and it may form only when hot or under pressure. Most measured compounds of Cu, Ni, Fe and Co give out more heat than is calculated, so a positive heat needn't mean that one doesn't form. The rivals are the elements and a list of binary compounds, calculated in the same way, with no solid solutions or ternary compounds. Phonons aren't tested.", "volume_change_on_forming_from_the_solid_elements_percent": -1.73, "heat_of_formation_kJ_per_mole_of_atoms": -2.95, "energy_above_its_rivals_kJ_per_mole_of_atoms": 3.99, "rivals_lowest_mixture_by_shares_of_the_atoms": {"Co": 0.042, "AuPb2": 0.625, "AuPb3": 0.333}, "largest_move_of_an_atom_on_relaxing_angstrom": 0.13, "largest_strain_of_the_cells_shape_percent": 0.8, "passes_the_test_of_stability": true, "test_of_stability": "On relaxing, no atom moves by over 0.6 Å and the cell's shape strains by at most 12%. The crystal also lies at most 5 kJ for each mole of atoms above its rivals, or, if the compound without additives already lies above its own rivals, at most 5 kJ more than that.", "volume_cubic_angstrom_per_atom": 25.875, "density_g_per_cm3": 12.709, "structure_before_relaxing": {"cell_angstrom": [[-5.2169, 5.2169, 5.6964], [5.2169, -5.2169, 5.6964], [5.2169, 5.2169, -5.6964]], "symbols": ["Au", "Au", "Pb", "Pb", "Pb", "Pb", "Au", "Au", "Pb", "Pb", "Pb", "Pb", "Au", "Au", "Pb", "Pb", "Pb", "Pb", "Au", "Co", "Pb", "Pb", "Pb", "Pb"], "fractional_positions": [[0.5, -0.0, 0.5], [0.75, 0.25, 0.5], [0.792, 0.625, 0.667], [0.708, 0.375, 0.833], [0.625, 0.958, 0.833], [0.875, 0.042, 0.667], [0.75, 0.75, 0.0], [0.0, -0.0, 0.0], [0.042, 0.375, 0.167], [0.958, 0.125, 0.333], [0.875, 0.708, 0.333], [0.125, 0.792, 0.167], [0.0, 0.5, 0.5], [0.25, 0.75, 0.5], [0.292, 0.125, 0.667], [0.208, 0.875, 0.833], [0.125, 0.458, 0.833], [0.375, 0.542, 0.667], [0.25, 0.25, 0.0], [0.5, 0.5, 0.0], [0.542, 0.875, 0.167], [0.458, 0.625, 0.333], [0.375, 0.208, 0.333], [0.625, 0.292, 0.167]]}, "structure_after_relaxing": {"cell_angstrom": [[-5.1985, 5.1985, 5.7447], [5.1985, -5.1985, 5.7447], [5.1985, 5.1985, -5.7447]], "symbols": ["Au", "Au", "Pb", "Pb", "Pb", "Pb", "Au", "Au", "Pb", "Pb", "Pb", "Pb", "Au", "Au", "Pb", "Pb", "Pb", "Pb", "Au", "Co", "Pb", "Pb", "Pb", "Pb"], "fractional_positions": [[0.5, 0.0, 0.5], [0.75, 0.25, 0.5], [0.78496, 0.62363, 0.65834], [0.70963, 0.38089, 0.84862], [0.62363, 0.96529, 0.83867], [0.87338, 0.03471, 0.65834], [0.74821, 0.74821, 0.0], [-0.0, -0.0, 0.0], [0.03471, 0.37637, 0.16133], [0.96529, 0.12662, 0.34166], [0.86101, 0.70963, 0.32874], [0.12662, 0.78496, 0.16133], [0.0, 0.5, 0.5], [0.25, 0.75, 0.5], [0.29037, 0.13899, 0.67126], [0.21504, 0.87338, 0.83867], [0.13899, 0.46773, 0.84862], [0.38089, 0.53227, 0.67126], [0.25179, 0.25179, -0.0], [0.5, 0.5, 0.0], [0.53227, 0.86101, 0.15138], [0.46773, 0.61911, 0.32874], [0.37637, 0.21504, 0.34166], [0.61911, 0.29037, 0.15138]]}, "additives_sites": "One ordered arrangement, the lowest that the learned potential PET-MAD found on relaxing candidates. It also gave the starting volume.", "moments_from_a_parallel_start_bohr_magnetons": [0.0, -0.0, 0.0, -0.01, 0.0, 0.0, 0.0, 0.0, 0.0, 0.0, -0.01, 0.0, 0.0, -0.0, -0.01, 0.0, -0.01, -0.01, 0.0, 1.83, -0.01, -0.01, 0.0, -0.01], "unused_percentage": "Where the design's additive is \"none\", nothing is added, and the percentage beside it has no effect.", "run_times": ["search of arrangements with the learned potential PET-MAD (24 atoms): 18 s on 16 vCPUs (AMD EPYC).", "r²SCAN relaxation of the cell, 2 runs (24 atoms): 1,166 to 1,872 s each on 16 vCPUs (Intel Xeon)."]}